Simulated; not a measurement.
{"formula": "Ga3AlP4", "space_group": "I-42m", "property": "spin–orbit splittings at the band edges", "method": {"name": "r²SCAN with spin–orbit coupling", "program": "dft", "known_error": "In our tests on 11 semiconductors with no atom heavier than tellurium, r²SCAN's split-off energies were typically 5% under the measured ones (in Carrier and Wei, arXiv:cond-mat/0403409), while its gaps are usually too narrow, and its spin splittings have had only one test against measurement (Sakano et al., arXiv:1205.3005)."}, "notes": ["The bands, and so the gap, were made self-consistent with spin–orbit coupling, with no atom moved.", "Coordinates of k are in the reciprocal axes of the conventional cell.", "The remaining notes are on the crystal's structure and ground state.", "The gap in r²SCAN is typically 20 to 30% too narrow, by our tests."], "values": {"r²SCAN_gap_without_the_coupling_eV": 1.89, "r²SCAN_gap_with_the_coupling_eV": 1.86, "valence_top_at": "Γ", "conduction_bottom_at": "near k = (0.1, 0, 1)", "valence_split_off_energy_eV": 0.075, "valence_spin_splitting_meV": 0, "valence_spin_splitting_coefficient_α_eV_Å": "under 0.05", "conduction_spin_splitting_meV": 1}, "structure": {"cell": {"a": 5.459, "c": 10.918}, "sites": [["Ga", "2a", 0, 0, 0], ["Ga", "4d", 0, 0.5, 0.25], ["Al", "2b", 0, 0, 0.5], ["P", "8i", 0.2502, 0.2502, 0.375]], "relaxed_in": "r²SCAN", "starting_structure": "a calculated one from the Alexandria database"}, "ground_state": {"method": "r²SCAN", "program": "dft", "energy_above_hull_meV_per_atom": 3, "magnetic_order": "none"}, "notes_on_the_results": {"notes": ["Without the coupling, the valence edge at Γ has three levels within 9.2 meV. With it, the second pair of levels there lies 5.7 meV lower than the first, and the third 78 meV lower. That fits one threefold level which the crystal field has split, with a split-off energy of 75 meV, though the levels' orbitals weren't examined.", "Without the coupling, the conduction edge isn't a threefold level that lies clear of the other bands, so it gets no split-off energy.", "Spins at the valence edge: the band's two branches lie within 1 meV of each other. Near Γ they have no splitting that is linear in k, or one with a coefficient under 0.05 eV Å.", "Spins at the conduction edge: the band's two branches lie within 1 meV of each other. The edge lies 0.120 Å⁻¹ from the zone-boundary point k = (0, 0, 1), where time reversal makes them meet, and 32 meV lower than the band there. That is more than the splitting, so the edge has been moved by something else, and no Rashba coefficient describes it."]}, "run_times": {"this_property": ["r²SCAN+SOC single point with band energies (8 atoms, 75 k-points, with a search for the band edges): 42 s on 16 vCPUs (AMD EPYC)."]}}